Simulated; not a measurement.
{"material": "amorphous SiO₂/largely crystalline HfO₂ with an oxide layer of 75% Ho and 25% Ge", "family": "dipole layers between amorphous silica and largely crystalline hafnia", "design": {"dopant": "Ho", "codopant": "Ge", "share": 25}, "added_cations_1e14_per_cm2": {"Ge": 1.81, "Ho": 5.44}, "method": "Learned potentials made this structure. NEP89 quenched the two films, and PET-MAD relaxed them, and then, with every mass set to 25 u, melted the middle of the stack at 5000 K, held it at 3200 K for 4.5 ps, cooled it to 1400 K in 9 ps and then to 100 K, and relaxed it. r²SCAN in our DFT code at 500 eV (PAW, Γ point, dipole correction) then relaxed it for up to 12 steps, towards 0.12 eV/Å. Atoms tagged 0 stayed where the potentials put them, and those tagged 2 moved as one body. The undoped stacks' and crystalline oxides' values were calculated beforehand in our DFT code, with the same PAW files. A threshold shift is the vacuum step of a blank, which is the same stack with a layer of HfO₂, less this stack's. The learned potential is poor for open 4f shells, so it melted Y in place of Ho, and only the DFT relaxation tells the two apart. There Ho is trivalent, with its 4f electrons held in the core, so their levels are left out of the gap.", "check_against_measurements": "This method missed its check: for six elements, differences between mean shifts were 0.32 V off, where 0.25 was allowed and predicting no change gives 0.44. That supports a large change's direction, and not its size. The other quantities are unchecked. No measured shift was compared for Ge. No measured shift was compared for Ho.", "limits": "There is no silicon channel, gate metal or fixed charge, and the layer was put at the interface by hand. The potentials have no explicit long-range electrostatics. PET-MAD's energies favour large dipoles more than r²SCAN's do, so it probably exaggerates differences between layers. The slab's free faces can set its gap. The melt's height is fixed by an assumed volume for each oxide, which the added thickness mostly repeats.", "note": "This is one small glass. Its step scatters from glass to glass by 0.6 to 1.2 V, depending on the layer, so only the mean of many is a prediction. A state's shares are as our DFT code divides it among the atoms, and another division would give other shares.", "caution": "Some of these results are doubtful; see the notes after them.", "zero_of_the_shifts": "The blank only adds HfO₂ to HfO₂, which should shift nothing, yet its vacuum step lies 0.26 ± 0.05 V from that of the stack with no layer, for an unknown cause. So the zero of these shifts is unsure by about that much, and those from the blank were mostly more negative than the measured ones.", "threshold_shift_of_all_cells_V": {"mean": -0.332, "standard_error": 0.077, "cells": 127, "mean_from_the_stack_with_no_layer": -0.067}, "r2SCAN": {"vacuum_step_hafnia_less_silica_eV": 0.42, "slab_gap_eV": 3.553, "highest_filled_state_shares": {"O": 0.96, "Si": 0.0, "Hf": 0.04, "Ge": 0.0, "Ho": 0.0}, "lowest_empty_state_shares": {"O": 0.62, "Si": 0.15, "Hf": 0.05, "Ge": 0.13, "Ho": 0.06}, "threshold_shift_V": -1.816, "largest_force_left_eV_per_angstrom": 0.083, "dopants": {"Ge": {"effective_coordination_number": 3.95, "oxygen_bond_angstrom": 1.766, "share_of_its_oxygens_on_Si": 0.38, "share_of_its_oxygens_on_Hf": 0.38}, "Ho": {"effective_coordination_number": 5.34, "oxygen_bond_angstrom": 2.271, "share_of_its_oxygens_on_Si": 0.3, "share_of_its_oxygens_on_Hf": 0.65}}, "Si_O_Si_bridges": 43, "oxygens_on_one_Si": 10, "O_O_bonds": 0}, "structure_from_the_learned_potentials": {"cell_angstrom": [10.5, 10.5, 29.0], "elements": "O O Si O Si O O O O O Si Si O O O O O O O Si O O Si O O O O O Si O O O O Si O Si O Si O O Si O O O Si O O O Si O Si Si Si Si Si O O O O O O O O O Si Si Si Si O Si O Si O O O Hf O O O O O O O Hf Hf O O O O O Hf Hf O O O O O O Hf Hf O O Hf O Hf O O Hf Hf O Hf Hf O O Hf O Hf O O Hf O O O O O O Hf O Hf O O Hf O O O Hf O Hf Hf O O Hf Hf O O O O Ge Ho Ho O Ho O O Ge O Ho O O O Ho O O Ho O", "tags": "111011001000011111000100110010101011101010011011010000000011000001111111212212121112222111212211112111111221122112221222212122221122111211222112111111111111111111111", "positions_angstrom": [[8.69, 4.15, 11.695], [10.164, 4.335, 9.337], [2.266, 0.51, 9.405], [2.556, 7.418, 8.632], [9.916, 3.602, 10.751], [7.156, 1.678, 13.563], [2.048, 0.667, 7.805], [3.734, 3.728, 5.871], [1.449, 9.657, 9.673], [0.396, 8.59, 7.587], [4.088, 7.032, 8.282], [5.14, 9.681, 6.753], [4.251, 5.845, 7.194], [3.202, 9.069, 12.549], [4.835, 0.713, 12.59], [7.918, 4.22, 14.41], [0.23, 7.548, 10.088], [0.16, 7.264, 12.797], [7.866, 5.01, 7.482], [4.957, 4.532, 6.556], [5.914, 10.472, 7.954], [8.126, 0.065, 9.38], [1.022, 4.642, 8.445], [4.654, 8.32, 7.492], [7.002, 2.268, 10.746], [6.432, 8.839, 10.098], [7.579, 8.41, 7.783], [7.849, 2.363, 8.222], [6.859, 2.989, 14.557], [9.134, 9.117, 5.711], [7.06, 2.599, 16.138], [1.551, 3.405, 7.533], [7.225, 4.578, 9.695], [1.189, 8.236, 8.936], [6.997, 9.683, 12.58], [10.074, 8.114, 11.523], [5.93, 7.266, 12.024], [7.139, 3.821, 8.302], [3.802, 5.67, 12.348], [9.204, 5.132, 5.339], [2.162, 3.333, 10.682], [6.347, 9.361, 5.677], [3.873, 10.435, 6.08], [2.154, 4.624, 9.646], [6.975, 8.418, 11.567], [7.524, 7.031, 5.596], [5.921, 4.676, 11.751], [1.752, 1.96, 9.928], [2.306, 0.413, 6.221], [3.579, 0.248, 10.344], [7.704, 5.474, 5.934], [7.001, 9.549, 8.777], [0.225, 5.644, 5.727], [2.143, 3.384, 5.992], [7.676, 8.526, 6.158], [5.615, 3.677, 7.773], [6.231, 4.824, 5.527], [2.024, 1.841, 5.488], [4.707, 6.486, 9.771], [9.505, 2.028, 10.439], [0.423, 7.21, 5.271], [0.58, 5.734, 7.321], [1.295, 9.807, 5.556], [1.266, 4.502, 5.162], [0.193, 8.676, 5.996], [5.038, 6.097, 11.356], [7.157, 3.869, 11.116], [8.099, 1.628, 9.676], [8.446, 7.713, 11.552], [6.191, 0.35, 13.401], [5.721, 10.389, 14.867], [3.455, 0.05, 11.992], [9.237, 6.921, 22.003], [2.363, 4.687, 17.577], [7.487, 9.673, 23.776], [5.74, 8.384, 23.397], [2.567, 2.508, 19.29], [2.242, 4.401, 21.813], [1.74, 7.41, 17.886], [3.991, 1.991, 23.835], [10.435, 9.523, 17.762], [3.22, 10.33, 18.743], [7.918, 3.774, 18.731], [9.244, 3.142, 23.401], [0.489, 0.557, 22.302], [5.745, 4.392, 21.816], [0.493, 1.991, 23.83], [2.282, 1.003, 12.665], [7.815, 0.634, 20.036], [5.559, 2.706, 19.225], [9.238, 8.385, 23.395], [9.185, 9.562, 19.673], [3.984, 9.675, 23.771], [7.488, 7.233, 23.823], [5.918, 0.612, 17.769], [10.491, 7.557, 15.657], [7.803, 6.821, 16.038], [7.427, 5.795, 20.185], [7.489, 5.802, 22.297], [6.564, 9.668, 16.559], [9.306, 1.597, 17.624], [3.553, 3.198, 11.457], [4.127, 1.532, 18.312], [8.438, 9.598, 15.736], [0.723, 1.722, 18.712], [3.986, 7.235, 23.823], [3.989, 4.43, 23.768], [2.156, 4.532, 19.597], [10.013, 0.311, 15.943], [0.485, 9.676, 23.767], [3.988, 5.804, 22.297], [9.308, 5.266, 19.513], [4.001, 5.305, 20.057], [7.493, 1.989, 23.838], [3.99, 0.557, 22.309], [0.491, 4.432, 23.764], [2.05, 9.283, 17.558], [5.743, 9.643, 21.818], [2.24, 6.923, 21.999], [5.744, 3.139, 23.403], [2.242, 1.671, 22.014], [0.655, 5.731, 20.21], [5.739, 6.917, 22.006], [5.328, 5.816, 15.024], [2.237, 9.647, 21.813], [9.241, 4.396, 21.813], [2.242, 3.143, 23.399], [5.742, 1.668, 22.021], [9.201, 7.804, 17.26], [10.471, 4.891, 15.225], [9.24, 1.672, 22.017], [7.491, 0.554, 22.31], [0.164, 3.561, 19.082], [9.822, 1.921, 14.827], [0.738, 10.224, 14.46], [2.238, 8.387, 23.392], [2.851, 9.438, 15.779], [5.882, 4.69, 19.547], [0.488, 5.806, 22.291], [7.494, 4.429, 23.771], [9.233, 9.646, 21.816], [7.392, 1.842, 18.517], [1.174, 6.0, 16.543], [0.49, 7.236, 23.818], [9.685, 5.707, 17.588], [2.828, 3.48, 14.212], [10.18, 9.691, 11.772], [6.074, 6.52, 16.368], [1.955, 8.134, 14.087], [9.116, 3.589, 16.296], [1.372, 1.003, 16.898], [3.921, 4.455, 15.948], [5.488, 8.079, 16.864], [7.85, 9.192, 18.149], [3.97, 3.975, 12.996], [0.784, 3.512, 11.637], [0.1, 0.986, 12.771], [5.313, 3.369, 14.084], [5.633, 5.34, 17.648], [2.55, 6.303, 15.215], [2.783, 1.052, 14.994], [3.864, 2.222, 16.53], [0.257, 0.391, 20.08], [9.199, 6.184, 14.198], [9.368, 7.57, 19.324]]}, "structure_after_r2SCAN": {"cell_angstrom": [10.5, 10.5, 29.0], "elements": "O O Si O Si O O O O O Si Si O O O O O O O Si O O Si O O O O O Si O O O O Si O Si O Si O O Si O O O Si O O O Si O Si Si Si Si Si O O O O O O O O O Si Si Si Si O Si O Si O O O Hf O O O O O O O Hf Hf O O O O O Hf Hf O O O O O O Hf Hf O O Hf O Hf O O Hf Hf O Hf Hf O O Hf O Hf O O Hf O O O O O O Hf O Hf O O Hf O O O Hf O Hf Hf O O Hf Hf O O O O Ge Ho Ho O Ho O O Ge O Ho O O O Ho O O Ho O", "tags": "111011001000011111000100110010101011101010011011010000000011000001111111212212121112222111212211112111111221122112221222212122221122111211222112111111111111111111111", "positions_angstrom": [[8.711, 4.198, 11.664], [10.164, 4.322, 9.318], [2.247, 0.504, 9.388], [2.556, 7.418, 8.632], [9.936, 3.61, 10.746], [7.144, 1.556, 13.455], [2.048, 0.667, 7.805], [3.734, 3.728, 5.871], [1.426, 9.656, 9.678], [0.396, 8.59, 7.587], [4.088, 7.032, 8.282], [5.14, 9.681, 6.753], [4.251, 5.845, 7.194], [3.159, 8.972, 12.344], [4.827, 0.606, 12.47], [7.882, 4.108, 14.263], [0.184, 7.503, 9.991], [0.142, 7.157, 12.615], [7.866, 5.01, 7.482], [4.957, 4.532, 6.556], [5.914, 10.472, 7.954], [8.113, 0.072, 9.385], [1.022, 4.642, 8.445], [4.654, 8.32, 7.492], [7.008, 2.297, 10.738], [6.405, 8.818, 10.065], [7.579, 8.41, 7.783], [7.849, 2.363, 8.222], [6.844, 2.867, 14.428], [9.134, 9.117, 5.711], [7.082, 2.47, 15.997], [1.551, 3.405, 7.533], [7.23, 4.594, 9.682], [1.189, 8.236, 8.936], [7.005, 9.593, 12.537], [9.998, 8.037, 11.413], [5.858, 7.251, 11.998], [7.139, 3.821, 8.302], [3.732, 5.592, 12.212], [9.204, 5.132, 5.339], [2.172, 3.316, 10.642], [6.347, 9.361, 5.677], [3.873, 10.435, 6.08], [2.163, 4.622, 9.622], [6.94, 8.346, 11.523], [7.524, 7.031, 5.596], [5.92, 4.683, 11.724], [1.715, 1.944, 9.908], [2.306, 0.413, 6.221], [3.607, 0.23, 10.224], [7.704, 5.474, 5.934], [7.001, 9.549, 8.777], [0.225, 5.644, 5.727], [2.143, 3.384, 5.992], [7.676, 8.526, 6.158], [5.615, 3.677, 7.773], [6.231, 4.824, 5.527], [2.024, 1.841, 5.488], [4.722, 6.472, 9.729], [9.505, 2.038, 10.436], [0.423, 7.21, 5.271], [0.58, 5.734, 7.321], [1.295, 9.807, 5.556], [1.266, 4.502, 5.162], [0.193, 8.676, 5.996], [5.001, 6.074, 11.317], [7.171, 3.896, 11.107], [8.097, 1.635, 9.682], [8.382, 7.587, 11.458], [6.162, 0.252, 13.318], [5.628, 10.31, 14.761], [3.453, -0.036, 11.86], [9.351, 6.836, 21.66], [2.384, 4.593, 17.276], [7.601, 9.588, 23.434], [5.854, 8.3, 23.054], [2.624, 2.423, 18.974], [2.356, 4.316, 21.471], [1.69, 7.314, 17.546], [4.105, 1.906, 23.493], [10.43, 9.41, 17.429], [3.285, 10.211, 18.448], [7.975, 3.681, 18.444], [9.358, 3.057, 23.059], [0.603, 0.472, 21.96], [5.859, 4.308, 21.474], [0.607, 1.906, 23.488], [2.281, 0.919, 12.514], [7.914, 0.54, 19.702], [5.619, 2.612, 18.935], [9.352, 8.3, 23.053], [9.259, 9.455, 19.359], [4.098, 9.59, 23.428], [7.602, 7.148, 23.481], [5.96, 0.462, 17.553], [10.463, 7.402, 15.338], [7.772, 6.773, 15.704], [7.514, 5.727, 19.848], [7.603, 5.717, 21.954], [6.554, 9.489, 16.378], [9.361, 1.515, 17.331], [3.594, 3.128, 11.338], [4.192, 1.414, 18.065], [8.398, 9.534, 15.492], [0.776, 1.668, 18.403], [4.1, 7.15, 23.48], [4.103, 4.345, 23.426], [2.259, 4.445, 19.303], [9.988, 0.213, 15.691], [0.599, 9.591, 23.425], [4.102, 5.719, 21.954], [9.395, 5.182, 19.215], [4.096, 5.231, 19.709], [7.607, 1.904, 23.495], [4.104, 0.472, 21.966], [0.605, 4.347, 23.422], [2.058, 9.185, 17.305], [5.857, 9.558, 21.476], [2.354, 6.838, 21.656], [5.858, 3.054, 23.061], [2.356, 1.586, 21.672], [0.76, 5.649, 19.868], [5.853, 6.832, 21.664], [5.276, 5.712, 14.716], [2.351, 9.562, 21.47], [9.355, 4.311, 21.471], [2.356, 3.058, 23.056], [5.856, 1.583, 21.679], [9.22, 7.672, 16.964], [10.486, 4.733, 14.927], [9.354, 1.586, 21.675], [7.605, 0.469, 21.967], [0.21, 3.495, 18.746], [9.819, 1.819, 14.553], [0.718, 10.086, 14.234], [2.352, 8.302, 23.05], [2.836, 9.321, 15.525], [5.985, 4.592, 19.237], [0.602, 5.721, 21.949], [7.608, 4.344, 23.429], [9.347, 9.561, 21.474], [7.426, 1.759, 18.207], [1.177, 5.861, 16.229], [0.604, 7.151, 23.476], [9.657, 5.582, 17.251], [2.819, 3.392, 14.055], [10.048, 9.612, 11.646], [6.058, 6.395, 16.051], [1.906, 8.033, 13.881], [9.14, 3.495, 16.071], [1.398, 0.892, 16.608], [3.936, 4.341, 15.747], [5.436, 7.916, 16.618], [7.858, 8.996, 17.905], [3.983, 3.913, 12.879], [0.812, 3.528, 11.603], [0.107, 0.89, 12.622], [5.308, 3.232, 13.936], [5.682, 5.175, 17.31], [2.546, 6.204, 14.928], [2.824, 0.926, 14.809], [3.904, 2.111, 16.296], [0.355, 0.294, 19.728], [9.202, 6.039, 13.955], [9.485, 7.466, 19.004]]}, "notes_on_the_results": {"known_limit": "Where our DFT code holds a lanthanide's 4f shell in the core, it uses pslibrary's PAW files with an added f projector. That projector was set by agreement with VASP, so a repeat in VASP isn't wholly independent. "}, "run_times": ["melt and quench of 2 cells with the learned potential PET-MAD, 64 runs (165 atoms): 2,125 to 6,753 s each on 4 vCPUs (AMD EPYC, Intel Xeon).", "r²SCAN relaxation in our DFT code, 128 runs (165 atoms): 125 to 867 s each on 16 vCPUs (AMD EPYC, Intel Xeon).", "HSE06 single point in our DFT code, 4 runs (165 atoms): 452 to 1,089 s each on 16 vCPUs (AMD EPYC, Intel Xeon)."]}